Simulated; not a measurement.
{"formula": "Y2SnGe", "space_group": "P2_1/m", "property": "Bader charges", "method": {"name": "r²SCAN, with Bader's analysis of the density", "program": "our DFT code", "known_error": "In our tests on over 100 crystals, our DFT code's and VASP's mean charges of an element differed by 0.01 e in the median, and by about 0.3 e at most, in perchlorates, where our DFT code's match a calculation with all the electrons."}, "notes": ["A Bader charge is not an oxidation state: in a salt it's usually smaller, and in an alloy it also counts how the atoms share the space.", "Our own script averages the atoms' charges, and gives any maximum of the density on a bond between two like atoms of a non-metal or metalloid to those atoms.", "Electrons between the atoms, as in an electride, count as an atom's unless the density has a maximum there.", "The values leave out spin–orbit coupling."], "values": {"mean_charges_e": {"Y": 1.54, "Sn": -1.42, "Ge": -1.65}, "mean_basin_volumes_Å3": {"Y": 17.6, "Sn": 34.8, "Ge": 30.6}}, "structure": {"cell": {"a": 5.998, "b": 4.094, "c": 8.629, "beta": 108.25}, "sites": [["Y", "2e", 0.1924, 0.25, 0.422], ["Y", "2e", 0.72, 0.25, 0.94], ["Sn", "2e", 0.6182, 0.25, 0.2926], ["Ge", "2e", 0.1115, 0.25, 0.797]], "relaxed_in": "r²SCAN", "starting_structure": "a calculated one from the Alexandria database"}, "ground_state": {"method": "r²SCAN", "program": "our DFT code", "energy_above_hull_meV_per_atom": 16, "magnetic_order": "none"}, "run_times": {"this_property": ["Our DFT code, r²SCAN single point with Bader charges (8 atoms, 420 k-points): 10 s on 16 vCPUs (AMD EPYC)."]}}